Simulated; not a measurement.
{"formula": "BaSi6N8", "space_group": "Imm2", "property": "point defect", "of": {"defect": "P on N's site", "site": ["N", "4c", 0.2154, 0, 0.5445]}, "method": {"name": "HSE06 supercell at one k-point, with the atoms held where r²SCAN left them after a search in PBEsol, and corrected for its size", "program": "VASP 6.6.1, with our DFT code for the band gap and the permittivities, and pydefect 0.10.1 for the correction", "known_error": "This sort of defect wasn't checked systematically, but donors' levels deeper than 0.1 eV were 0.3 eV from measured ones on average, and anion vacancies' 0.5 eV."}, "notes": ["An electron that might trap itself beside it wasn't sought. Only the nearest neighbours are listed, so longer bonds may be left out.", "The remaining notes are on the crystal's structure and ground state.", "The gap in r²SCAN is typically 20 to 30% too narrow, by our tests."], "caution": "Some of these results are doubtful; see the notes after them.", "structure": {"cell": {"a": 7.938, "b": 9.356, "c": 4.841}, "sites": [["Ba", "2a", 0, 0, 0], ["Si", "4d", 0, 0.3715, 0.4835], ["Si", "8e", 0.2011, 0.3392, 0.9884], ["N", "4c", 0.2154, 0, 0.5445], ["N", "4d", 0, 0.3176, 0.1386], ["N", "8e", 0.1794, 0.2982, 0.6371]], "relaxed_in": "r²SCAN", "starting_structure": "a calculated one from the Materials Project"}, "values": {"host_band_gap_eV": 4.52, "stable_charges": [1, 0], "transition_levels": [{"charges": "+1/0", "above_valence_band_eV": 0.89, "below_conduction_band_eV": 3.63}]}, "ground_state": {"method": "r²SCAN", "program": "our DFT code", "energy_above_hull_meV_per_atom": 0, "magnetic_order": "none"}, "notes_on_the_results": {"notes": ["Charges from +2 to −2 were calculated, in a supercell of 90 atoms whose images lie 9.7 Å apart. There, at one mean-value k-point, away from Γ, VASP relaxed 14 defect structures with PBEsol, and then, with r²SCAN, the best at each charge that the defect held. A relaxation stops, often at its first step in the second functional, once it is predicted to gain under 4 meV more in the first or 8 meV in the second, and that gain is counted. One that runs out of steps may have up to 50 meV left. The size correction (after Kumagai and Oba) uses a static permittivity of 10.2 to 11.1 by axis. Of three sites it is on the one that is lowest at a charge of 0, by 1.11 and 1.15 eV in PBEsol. Its other charges were started only there, and on another site its levels may differ.", "VASP then ran HSE06 on three of the defect's structures and on the perfect cell, with the atoms held. Those are the states that were stable in r²SCAN or might become so, and the hybrid hasn't tested any other charge. The valence-band top is the perfect cell's highest level, moved by r²SCAN's step from its k-point to the true top, and the gap of 4.5 eV is HSE06's by our DFT code.", "As the Fermi level rises through the gap, the defect's charge goes from +1 to 0. (+1/0) lies 0.89 eV above the valence-band top and 3.63 eV below the conduction-band bottom. No negative state was found to be stable in the gap.", "Counting from the valence-band top, the study from r²SCAN's energies, in the same gap, has (+2/+1) at 0.03 eV; (+1/0) at 1.05 eV. Not all of that study's levels are settled.", "At a charge of 0, it has 2 Si at 2.09 Å, where N had 2 Si at 1.67 Å, and lies 0.5 Å off the site. At a charge of +1, with one unpaired electron and 56% of the atoms' spin on one P, it has 2 Si at 2.15 Å, where N had 2 Si at 1.67 Å, and lies 0.5 Å off the site.", "HSE06 often makes so wide a gap too narrow, by a few tenths of an eV or, in the widest, by over 2 eV, so levels may lie further from one edge or both than is given, and one just inside the true gap may be missed."]}, "run_times": {"this_property": ["Our DFT code, r²SCAN single point (15 atoms, 45 k-points): 5 s on 4 vCPUs (AMD EPYC).", "Our DFT code, HSE06 single point with band energies (15 atoms, 32 k-points, bands at 2 k-points): 37 s on 16 vCPUs (AMD EPYC).", "Our DFT code, r²SCAN single point with band energies (15 atoms, 135 k-points, bands at 4 k-points): 9 s on 4 vCPUs (AMD EPYC).", "Our DFT code, r²SCAN DFPT Γ-point phonons, permittivity and Born charges with their ground state (15 atoms, 45 k-points, further k-points of its own for the field's response): 22 s on 16 vCPUs (AMD EPYC).", "pydefect, finite-size charge corrections, 15 runs: 2 to 4 s each on 4 vCPUs, summing to 50 s.", "Its runs, timed or not, include those on the perfect crystal, and the semilocal search for the defect's structures."]}}